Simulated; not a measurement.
{"formula": "Ag6Si2O7", "space_group": "C2/m", "property": "band gap under pressure", "method": {"name": "r²SCAN, from cells of slightly less and more volume with the shape and atoms relaxed, at 0 K", "program": "dft", "known_error": "In our tests of r²SCAN on nine mostly stiff crystals without moments, the gap's dE/d ln V was on average 1.0 eV from the measured one and its dE/dP 7 meV per GPa, though a soft crystal's error per GPa can be many times that."}, "notes": ["The remaining notes are on the crystal's structure and ground state.", "r²SCAN puts Cu's and Ag's filled d levels too high, so such a compound's gap is typically 0.8 to 1.5 eV too narrow, and can close."], "caution": "Some of these results are doubtful; see the notes after them.", "structure": {"cell": {"a": 12.829, "b": 9.782, "c": 10.599, "beta": 105.9}, "sites": [["Ag", "4i", 0.4616, 0, 0.6298], ["Ag", "8j", 0.0065, 0.1529, 0.342], ["Ag", "8j", 0.0812, 0.3585, 0.1442], ["Ag", "8j", 0.1853, 0.1795, 0.8666], ["Ag", "8j", 0.2253, 0.3253, 0.6252], ["Si", "4i", 0.1052, 0, 0.1267], ["Si", "4i", 0.1997, 0, 0.6136], ["Si", "4i", 0.344, 0, 0.1244], ["O", "2a", 0, 0, 0], ["O", "4i", 0.2097, 0, 0.0651], ["O", "4i", 0.2482, 0, 0.7758], ["O", "4i", 0.2978, 0, 0.5423], ["O", "4i", 0.373, 0, 0.2842], ["O", "8j", 0.1103, 0.1363, 0.2144], ["O", "8j", 0.1131, 0.3613, 0.9307], ["O", "8j", 0.1253, 0.1367, 0.5665]], "relaxed_in": "r²SCAN", "starting_structure": "a measured one from the Crystallography Open Database"}, "values": {"gap_slope_with_pressure_meV_per_GPa": 2.1, "gap_slope_with_log_volume_eV": -0.17, "least_direct_gap_slope_with_log_volume_eV": -0.17, "hydrostatic_bulk_modulus_GPa": 84.5}, "ground_state": {"method": "r²SCAN", "program": "dft", "energy_above_hull_meV_per_atom": 23, "band_gap_eV": 0.51, "magnetic_order": "none"}, "notes_on_the_results": {"notes": ["With 2% less and more volume (steps of 0.02 in ln V), and the shape and atoms relaxed, the pressure changes by +1.78 and −1.60 GPa, which is a bulk modulus of 84.5 GPa. Each 1% of volume changes a by 0.24%, b by 0.29% and c by 0.52%, and the angles too.", "The r²SCAN gap changes by +3 meV when squeezed and by −4 meV when stretched, so dE/d ln V is −0.17 eV and dE/dP is 2.1 meV per GPa.", "The gap stays direct, so the least direct gap has nearly the same slope.", "In this method a strain lowers the structure's energy, so it is mechanically unstable, and these results are for it with its symmetry kept.", "A slope of under 1 eV in the volume is within the method's error, so even its sign is unsure."]}, "run_times": {"this_property": ["r²SCAN relaxation in a fixed cell, 7 runs (45 atoms, 64 k-points): from 37 s (2 steps) to 88 s (6 steps) on 16 vCPUs (AMD EPYC), summing to 6.9 min.", "r²SCAN single point with band energies, 3 runs (45 atoms, 45 k-points): from 22 s (bands at 26 k-points) to 36 s (bands at 36 k-points) on 16 vCPUs (AMD EPYC), summing to 87 s.", "Together these used 2.2 vCPU-hours."]}}